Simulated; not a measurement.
{"formula": "Mn3O2F4", "space_group": "Pmn2_1", "property": "relaxed structure and formation energy", "method": {"name": "r²SCAN+U (U = 1.7 eV on Mn)", "program": "dft", "known_error": "On oxides and halides with a U in our tests, it missed measured formation enthalpies by 0.03 eV per atom and volumes by 1% on average. Its competing phases and elements may have used any of our builds. Put on one zero, their energies agreed within 0.13 meV per atom in nine of ten, but about one magnetic run in fifty ended in another state."}, "notes": ["A learned potential took the relaxation's first steps, and DFT finished it. No distortion of lower symmetry was looked for, except any that an order of spins or orbitals brings, so the crystal may be unstable against one.", "The hull is built from a list of measured and predicted phases of these elements, in the same method. Most of those were relaxed by a learned potential and then loosely by DFT, which in a few left the potential's cell as it was.", "The energies of the metals with a U, and of O₂, F₂ and Cl₂, each have a shift that is fitted to measured formation enthalpies.", "In our tests on fluorides of Cr and Co, the method favoured the metal's higher valence by about 0.2 eV per metal atom, which bears on the energy above the hull.", "A label such as Mn1 counts that element's sites, in the structure's order.", "The formation energy is relative to Mn's fitted energy, O₂'s fitted energy and F₂'s fitted energy.", "In our tests on five chlorides and bromides, the gap in r²SCAN with a U was up to 1.5 eV too narrow. We have tested no fluoride, whose gap may be several eV too narrow.", "r²SCAN+U can choose the wrong magnetic order, or give one to a crystal that really has none."], "caution": "Some of these results are doubtful; see the notes after them.", "structure": {"cell": {"a": 9.683, "b": 4.693, "c": 4.591}, "sites": [["Mn", "2a", 0, 0.2449, 0], ["Mn", "4b", 0.1742, 0.7087, 0.4646], ["O", "4b", 0.1712, 0.4426, 0.1576], ["F", "2a", 0, 0.5085, 0.6491], ["F", "2a", 0, 0.8991, 0.2861], ["F", "4b", 0.1605, 0.0145, 0.7583]], "relaxed_in": "r²SCAN+U (U = 1.7 eV on Mn)", "before_relaxation": {"source": "a calculated one from the Materials Project", "space_group": "Pmn2_1", "cell": {"a": 9.787, "b": 4.777, "c": 4.673}, "sites": [["Mn", "2a", 0, 0.247, 0], ["Mn", "4b", 0.1746, 0.7109, 0.4677], ["O", "4b", 0.1704, 0.4395, 0.1646], ["F", "2a", 0, 0.5223, 0.661], ["F", "2a", 0, 0.9039, 0.2852], ["F", "4b", 0.1613, 0.0234, 0.7592]]}}, "values": {"formation_energy_eV_per_atom": -2.537, "energy_above_hull_meV_per_atom": 44, "band_gap_eV": 0.34, "gap_is_direct": true, "least_direct_gap_eV": 0.34, "density_g_per_cm3": 4.34, "volume_Å3_per_atom": 11.59, "magnetic_order": "ferromagnetic", "kind_of_order_is_decided_in_this_method": true, "net_moment_μB_per_formula_unit": 13.0, "dimensions_of_bonding": 3, "is_polar": true, "nearest_neighbours_Å": {"Mn–O": 1.88, "Mn–F": 1.97}, "neighbours": {"Mn1": "4 F (1 at 2.03, 1 at 2.09 and 2 at 2.19 Å) and 2 O at 2.03 Å [MnF₄O₂ octahedron, angles 80 to 109°]", "Mn2": "2 O at 1.88 Å and 4 F at 1.97 to 2.27 Å [MnO₂F₄ octahedron, uneven bonds, angles 73 to 106°]", "O": "3 Mn (2 at 1.88 and 1 at 2.03 Å)", "F1": "3 Mn (1 at 2.03 and 2 at 2.11 Å)", "F2": "3 Mn (2 at 2.08 and 1 at 2.09 Å)", "F3": "3 Mn (1 at 1.97, 1 at 2.19 and 1 at 2.27 Å)"}, "shortest_distances_of_other_pairs_Å": {"Mn–Mn": 3.17}, "lowest_mixture_of_other_formulas": [{"formula": "MnF2", "space_group": "P4_2/mnm", "share_of_atoms": 0.667, "formation_energy_eV_per_atom": -2.953, "structure_is_from": "the Materials Project"}, {"formula": "MnO2", "space_group": "P4_2/mnm", "share_of_atoms": 0.333, "formation_energy_eV_per_atom": -1.836, "structure_is_from": "the Materials Project"}], "energy_above_that_mixture_meV_per_atom": 44}, "notes_on_the_results": {"notes": ["Through its 2 O and 4 F, each Mn shares edges with 2 Mn, and corners with 8 Mn (Mn–O/F–Mn 126 to 139°).", "Another structure of this formula, one from the Materials Project in space group P4_2/mnm, lies 14 meV per atom below the crystal. That structure has a formation energy of −2.550 eV per atom and 11.9 Å³ per atom, and is listed with 18 atoms in its primitive cell. On its own mesh of k-points, that structure's gap is 1.9 eV in r²SCAN+U (a full calculation may find another magnetic order, and a gap that differs by about 1 eV).", "Occupations of the d shells' natural orbitals, out of 1 for each spin, with U = 1.7 eV on Mn: Mn1, majority 1.00 × 2, 0.99, 0.95, 0.92 and minority 0.09 × 2, 0.04, 0.03 × 2; Mn2, majority 1.00, 0.99 × 2, 0.98, 0.56 and minority 0.19, 0.10, 0.08, 0.05, 0.04.", "The electrons with a U may settle in several states, and this is the lowest that a search found in this cell.", "The band gap is direct, at a point near k = (0.25, 0, 0). Both edges of the gap belong to the majority spin. The valence bands are as high at a point near k = (0, 0.13, 0), to within 0.01 eV. The conduction bands are as low at Γ, to within 0.01 eV. Here k is in the reciprocal axes of the conventional cell."]}, "run_times": {"relaxation_and_ground_state": ["The learned potential PET-OMat, first guess at the structure, which DFT may not use (18 atoms): 14 s on 4 vCPUs (AMD EPYC).", "r²SCAN+U single point, 11 runs (18 atoms, spin-polarised): from 20 s (24 k-points, light settings) to 54 s (126 k-points, light settings) on 4 vCPUs (Intel Xeon), summing to 7.0 min.", "r²SCAN+U single point, 15 runs (spin-polarised): from 9 s (18 atoms, 100 k-points, light settings) to 98 s (36 atoms, 90 k-points) on 16 vCPUs, summing to 8.3 min.", "r²SCAN+U search for the lowest filling of the orbitals, 2 runs (18 atoms, 18 k-points, spin-polarised, light settings): 35 to 40 s each on 4 vCPUs (Intel Xeon).", "r²SCAN+U relaxation, 3 runs (spin-polarised): from 16 s (18 atoms, 100 k-points, 7 steps) to 84 s (36 atoms, 63 k-points, 8 steps) on 16 vCPUs, summing to 2.5 min.", "r²SCAN+U single point with band energies, 2 runs (18 atoms, 180 k-points, spin-polarised): 23 s (bands at 26 k-points) and 62 s (bands at 108 k-points) on 16 vCPUs.", "Together these used 3.8 vCPU-hours."]}}